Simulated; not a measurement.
{"series": "dissociative adsorption, as the site's atoms change (reaction: BH₃(g) → BH₂* + H*; crystal: Si₀.₇₅Ge₀.₂₅; face: (001)-2×1; cover of the other sites: none; site: the two atoms of one dimer; strain: that of growth on Si)", "what_changes": "the site's atoms", "about": "These values are gathered from the members' own records, and the series may have further members that aren't given here. A pair of members is compared in the methods that have both. The methods disagree on it if two put it in opposite orders, each by more than any stated margin, and it's otherwise too close to tell if one is within that margin. Signs are counted likewise. A percentage is null where the mean size is within the margin. Agreement between methods doesn't show that they're right.", "quantities": [{"quantity": "the barrier from the lowest earlier minimum on the surface to the saddle, in eV", "methods_and_checks": ["Plane-wave PAW DFT on slabs in the DFT code, with no zero-point terms. A learned potential proposed the structures, r²SCAN+rVV10 converged them, and any other method is a single point on those. This sort of step missed our check against measurements. Against 3 measured activation energies of hydrides' and HCl's sticking on Si(001) and Ge(001), with zero-point terms added and the lowest of our mechanisms for each, r²SCAN+rVV10 was off by 0.33 eV on average (98% of their mean size), and too low in each. On the same structures the error was 0.26 eV (77%) in HSE06-D3(BJ), 0.21 eV (62%) in rev-vdW-DF2, 0.19 eV (57%) in RPBE. An apparent activation energy of sticking is only a rough measure of the saddle's energy from the gas. RPBE has no dispersion term, so can put a state that dispersion binds, as it does a large adsorbed molecule, far too high. The methods' agreement is therefore also counted without it."], "members": [{"member": "at the two atoms of one dimer (bare Ge and bare Ge)", "note": "Its own record lists a doubt. In its lowest product a fragment is also bonded to a further atom of the surface, and other members may have missed such a form.", "r²SCAN+rVV10": 0.12, "HSE06-D3(BJ)": 0.13, "rev-vdW-DF2": 0.17, "RPBE": 0.18}, {"member": "at the two atoms of one dimer (bare Si and bare Ge)", "note": "Its own record lists a doubt. In its lowest product a fragment is also bonded to a further atom of the surface, and other members may have missed such a form.", "r²SCAN+rVV10": 0.13, "HSE06-D3(BJ)": 0.14, "rev-vdW-DF2": 0.14, "RPBE": 0.15}, {"member": "at the two atoms of one dimer (bare Si and bare Si)", "note": "Its own record lists a doubt. In its lowest product a fragment is also bonded to a further atom of the surface, and other members may have missed such a form.", "r²SCAN+rVV10": 0.09, "HSE06-D3(BJ)": 0.1, "rev-vdW-DF2": 0.09, "RPBE": 0.09}], "agreement": {"margin": 0.03, "all methods but RPBE": {"on_each_member's_sign": {"agree": 3, "disagree": 0}, "on_each_pair's_order": {"agree": 1, "disagree": 0, "too_close_to_tell": 2}}, "all methods": {"on_each_member's_sign": {"agree": 3, "disagree": 0}, "on_each_pair's_order": {"agree": 1, "disagree": 0, "too_close_to_tell": 2}}, "HSE06-D3(BJ) against r²SCAN+rVV10": {"on_each_member's_sign": {"agree": 3, "disagree": 0}, "on_each_pair's_order": {"agree": 1, "disagree": 0, "too_close_to_tell": 2}, "mean_difference": 0.01, "mean_absolute_difference_as_percent_of_the_mean_size": 8.8, "mean_absolute_difference_in_changes_between_members_as_percent_of_their_mean_size": null}, "rev-vdW-DF2 against r²SCAN+rVV10": {"on_each_member's_sign": {"agree": 3, "disagree": 0}, "on_each_pair's_order": {"agree": 1, "disagree": 0, "too_close_to_tell": 2}, "mean_difference": 0.02, "mean_absolute_difference_as_percent_of_the_mean_size": 17.6, "mean_absolute_difference_in_changes_between_members_as_percent_of_their_mean_size": null}, "RPBE against r²SCAN+rVV10": {"on_each_member's_sign": {"agree": 3, "disagree": 0}, "on_each_pair's_order": {"agree": 1, "disagree": 0, "too_close_to_tell": 2}, "mean_difference": 0.0267, "mean_absolute_difference_as_percent_of_the_mean_size": 23.5, "mean_absolute_difference_in_changes_between_members_as_percent_of_their_mean_size": null}}}, {"quantity": "the largest rise on the whole way from the reactants to the products, any desorption included, in eV", "methods_and_checks": ["Plane-wave PAW DFT on slabs in the DFT code, with no zero-point terms. A learned potential proposed the structures, r²SCAN+rVV10 converged them, and any other method is a single point on those. This sort of step missed our check against measurements. Against 3 measured activation energies of hydrides' and HCl's sticking on Si(001) and Ge(001), with zero-point terms added and the lowest of our mechanisms for each, r²SCAN+rVV10 was off by 0.33 eV on average (98% of their mean size), and too low in each. On the same structures the error was 0.26 eV (77%) in HSE06-D3(BJ), 0.21 eV (62%) in rev-vdW-DF2, 0.19 eV (57%) in RPBE. An apparent activation energy of sticking is only a rough measure of the saddle's energy from the gas. RPBE has no dispersion term, so can put a state that dispersion binds, as it does a large adsorbed molecule, far too high. The methods' agreement is therefore also counted without it."], "members": [{"member": "at the two atoms of one dimer (bare Ge and bare Ge)", "note": "Its own record lists a doubt. In its lowest product a fragment is also bonded to a further atom of the surface, and other members may have missed such a form.", "r²SCAN+rVV10": 0.12, "HSE06-D3(BJ)": 0.13, "rev-vdW-DF2": 0.17, "RPBE": 0.18}, {"member": "at the two atoms of one dimer (bare Si and bare Ge)", "note": "Its own record lists a doubt. In its lowest product a fragment is also bonded to a further atom of the surface, and other members may have missed such a form.", "r²SCAN+rVV10": 0.13, "HSE06-D3(BJ)": 0.14, "rev-vdW-DF2": 0.14, "RPBE": 0.15}, {"member": "at the two atoms of one dimer (bare Si and bare Si)", "note": "Its own record lists a doubt. In its lowest product a fragment is also bonded to a further atom of the surface, and other members may have missed such a form.", "r²SCAN+rVV10": 0.09, "HSE06-D3(BJ)": 0.1, "rev-vdW-DF2": 0.09, "RPBE": 0.09}], "agreement": {"margin": 0.03, "all methods but RPBE": {"on_each_member's_sign": {"agree": 3, "disagree": 0}, "on_each_pair's_order": {"agree": 1, "disagree": 0, "too_close_to_tell": 2}}, "all methods": {"on_each_member's_sign": {"agree": 3, "disagree": 0}, "on_each_pair's_order": {"agree": 1, "disagree": 0, "too_close_to_tell": 2}}, "HSE06-D3(BJ) against r²SCAN+rVV10": {"on_each_member's_sign": {"agree": 3, "disagree": 0}, "on_each_pair's_order": {"agree": 1, "disagree": 0, "too_close_to_tell": 2}, "mean_difference": 0.01, "mean_absolute_difference_as_percent_of_the_mean_size": 8.8, "mean_absolute_difference_in_changes_between_members_as_percent_of_their_mean_size": null}, "rev-vdW-DF2 against r²SCAN+rVV10": {"on_each_member's_sign": {"agree": 3, "disagree": 0}, "on_each_pair's_order": {"agree": 1, "disagree": 0, "too_close_to_tell": 2}, "mean_difference": 0.02, "mean_absolute_difference_as_percent_of_the_mean_size": 17.6, "mean_absolute_difference_in_changes_between_members_as_percent_of_their_mean_size": null}, "RPBE against r²SCAN+rVV10": {"on_each_member's_sign": {"agree": 3, "disagree": 0}, "on_each_pair's_order": {"agree": 1, "disagree": 0, "too_close_to_tell": 2}, "mean_difference": 0.0267, "mean_absolute_difference_as_percent_of_the_mean_size": 23.5, "mean_absolute_difference_in_changes_between_members_as_percent_of_their_mean_size": null}}}, {"quantity": "the saddle's energy from the gas, in eV", "methods_and_checks": ["Plane-wave PAW DFT on slabs in the DFT code, with no zero-point terms. A learned potential proposed the structures, r²SCAN+rVV10 converged them, and any other method is a single point on those. This sort of step missed our check against measurements. Against 3 measured activation energies of hydrides' and HCl's sticking on Si(001) and Ge(001), with zero-point terms added and the lowest of our mechanisms for each, r²SCAN+rVV10 was off by 0.33 eV on average (98% of their mean size), and too low in each. On the same structures the error was 0.26 eV (77%) in HSE06-D3(BJ), 0.21 eV (62%) in rev-vdW-DF2, 0.19 eV (57%) in RPBE. An apparent activation energy of sticking is only a rough measure of the saddle's energy from the gas. RPBE has no dispersion term, so can put a state that dispersion binds, as it does a large adsorbed molecule, far too high. The methods' agreement is therefore also counted without it."], "members": [{"member": "at the two atoms of one dimer (bare Ge and bare Ge)", "note": "Its own record lists a doubt. In its lowest product a fragment is also bonded to a further atom of the surface, and other members may have missed such a form.", "r²SCAN+rVV10": -1.4, "HSE06-D3(BJ)": -1.36, "rev-vdW-DF2": -1.1, "RPBE": -0.75}, {"member": "at the two atoms of one dimer (bare Si and bare Ge)", "note": "Its own record lists a doubt. In its lowest product a fragment is also bonded to a further atom of the surface, and other members may have missed such a form.", "r²SCAN+rVV10": -1.71, "HSE06-D3(BJ)": -1.66, "rev-vdW-DF2": -1.44, "RPBE": -1.11}, {"member": "at the two atoms of one dimer (bare Si and bare Si)", "note": "Its own record lists a doubt. In its lowest product a fragment is also bonded to a further atom of the surface, and other members may have missed such a form.", "r²SCAN+rVV10": -2.07, "HSE06-D3(BJ)": -2.01, "rev-vdW-DF2": -1.83, "RPBE": -1.51}], "agreement": {"margin": 0.03, "all methods but RPBE": {"on_each_member's_sign": {"agree": 3, "disagree": 0}, "on_each_pair's_order": {"agree": 3, "disagree": 0}}, "all methods": {"on_each_member's_sign": {"agree": 3, "disagree": 0}, "on_each_pair's_order": {"agree": 3, "disagree": 0}}, "HSE06-D3(BJ) against r²SCAN+rVV10": {"on_each_member's_sign": {"agree": 3, "disagree": 0}, "on_each_pair's_order": {"agree": 3, "disagree": 0}, "mean_difference": 0.05, "mean_absolute_difference_as_percent_of_the_mean_size": 2.9, "mean_absolute_difference_in_changes_between_members_as_percent_of_their_mean_size": 3.0}, "rev-vdW-DF2 against r²SCAN+rVV10": {"on_each_member's_sign": {"agree": 3, "disagree": 0}, "on_each_pair's_order": {"agree": 3, "disagree": 0}, "mean_difference": 0.27, "mean_absolute_difference_as_percent_of_the_mean_size": 15.6, "mean_absolute_difference_in_changes_between_members_as_percent_of_their_mean_size": 9.0}, "RPBE against r²SCAN+rVV10": {"on_each_member's_sign": {"agree": 3, "disagree": 0}, "on_each_pair's_order": {"agree": 3, "disagree": 0}, "mean_difference": 0.603, "mean_absolute_difference_as_percent_of_the_mean_size": 34.9, "mean_absolute_difference_in_changes_between_members_as_percent_of_their_mean_size": 13.4}}}, {"quantity": "the adsorption energy, in eV", "methods_and_checks": ["Plane-wave PAW DFT on slabs in the DFT code, with no zero-point terms. A learned potential proposed the structures, r²SCAN+rVV10 converged them, and any other method is a single point on those. This sort of step missed our check against measurements. Against 3 measured activation energies of hydrides' and HCl's sticking on Si(001) and Ge(001), with zero-point terms added and the lowest of our mechanisms for each, r²SCAN+rVV10 was off by 0.33 eV on average (98% of their mean size), and too low in each. On the same structures the error was 0.26 eV (77%) in HSE06-D3(BJ), 0.21 eV (62%) in rev-vdW-DF2, 0.19 eV (57%) in RPBE. An apparent activation energy of sticking is only a rough measure of the saddle's energy from the gas. RPBE has no dispersion term, so can put a state that dispersion binds, as it does a large adsorbed molecule, far too high. The methods' agreement is therefore also counted without it."], "members": [{"member": "at the two atoms of one dimer (bare Ge and bare Ge)", "note": "Its own record lists a doubt. In its lowest product a fragment is also bonded to a further atom of the surface, and other members may have missed such a form.", "r²SCAN+rVV10": -1.52, "HSE06-D3(BJ)": -1.49, "rev-vdW-DF2": -1.26, "RPBE": -0.93}, {"member": "at the two atoms of one dimer (bare Si and bare Ge)", "note": "Its own record lists a doubt. In its lowest product a fragment is also bonded to a further atom of the surface, and other members may have missed such a form.", "r²SCAN+rVV10": -1.84, "HSE06-D3(BJ)": -1.8, "rev-vdW-DF2": -1.58, "RPBE": -1.26}, {"member": "at the two atoms of one dimer (bare Si and bare Si)", "note": "Its own record lists a doubt. In its lowest product a fragment is also bonded to a further atom of the surface, and other members may have missed such a form.", "r²SCAN+rVV10": -2.16, "HSE06-D3(BJ)": -2.11, "rev-vdW-DF2": -1.92, "RPBE": -1.6}], "agreement": {"margin": 0.03, "all methods but RPBE": {"on_each_member's_sign": {"agree": 3, "disagree": 0}, "on_each_pair's_order": {"agree": 3, "disagree": 0}}, "all methods": {"on_each_member's_sign": {"agree": 3, "disagree": 0}, "on_each_pair's_order": {"agree": 3, "disagree": 0}}, "HSE06-D3(BJ) against r²SCAN+rVV10": {"on_each_member's_sign": {"agree": 3, "disagree": 0}, "on_each_pair's_order": {"agree": 3, "disagree": 0}, "mean_difference": 0.04, "mean_absolute_difference_as_percent_of_the_mean_size": 2.2, "mean_absolute_difference_in_changes_between_members_as_percent_of_their_mean_size": 3.1}, "rev-vdW-DF2 against r²SCAN+rVV10": {"on_each_member's_sign": {"agree": 3, "disagree": 0}, "on_each_pair's_order": {"agree": 3, "disagree": 0}, "mean_difference": 0.253, "mean_absolute_difference_as_percent_of_the_mean_size": 13.8, "mean_absolute_difference_in_changes_between_members_as_percent_of_their_mean_size": 3.1}, "RPBE against r²SCAN+rVV10": {"on_each_member's_sign": {"agree": 3, "disagree": 0}, "on_each_pair's_order": {"agree": 3, "disagree": 0}, "mean_difference": 0.577, "mean_absolute_difference_as_percent_of_the_mean_size": 31.3, "mean_absolute_difference_in_changes_between_members_as_percent_of_their_mean_size": 4.7}}}, {"quantity": "the reaction energy, in eV", "methods_and_checks": ["Plane-wave PAW DFT on slabs in the DFT code, with no zero-point terms. A learned potential proposed the structures, r²SCAN+rVV10 converged them, and any other method is a single point on those. This sort of step missed our check against measurements. Against 3 measured activation energies of hydrides' and HCl's sticking on Si(001) and Ge(001), with zero-point terms added and the lowest of our mechanisms for each, r²SCAN+rVV10 was off by 0.33 eV on average (98% of their mean size), and too low in each. On the same structures the error was 0.26 eV (77%) in HSE06-D3(BJ), 0.21 eV (62%) in rev-vdW-DF2, 0.19 eV (57%) in RPBE. An apparent activation energy of sticking is only a rough measure of the saddle's energy from the gas. RPBE has no dispersion term, so can put a state that dispersion binds, as it does a large adsorbed molecule, far too high. The methods' agreement is therefore also counted without it."], "members": [{"member": "at the two atoms of one dimer (bare Ge and bare Ge)", "note": "Its own record lists a doubt. In its lowest product a fragment is also bonded to a further atom of the surface, and other members may have missed such a form.", "r²SCAN+rVV10": -1.74, "HSE06-D3(BJ)": -1.64, "rev-vdW-DF2": -1.45, "RPBE": -1.03}, {"member": "at the two atoms of one dimer (bare Si and bare Ge)", "note": "Its own record lists a doubt. In its lowest product a fragment is also bonded to a further atom of the surface, and other members may have missed such a form.", "r²SCAN+rVV10": -2.12, "HSE06-D3(BJ)": -2.03, "rev-vdW-DF2": -1.85, "RPBE": -1.45}, {"member": "at the two atoms of one dimer (bare Si and bare Si)", "note": "Its own record lists a doubt. In its lowest product a fragment is also bonded to a further atom of the surface, and other members may have missed such a form.", "r²SCAN+rVV10": -2.41, "HSE06-D3(BJ)": -2.29, "rev-vdW-DF2": -2.15, "RPBE": -1.76}], "agreement": {"margin": 0.03, "all methods but RPBE": {"on_each_member's_sign": {"agree": 3, "disagree": 0}, "on_each_pair's_order": {"agree": 3, "disagree": 0}}, "all methods": {"on_each_member's_sign": {"agree": 3, "disagree": 0}, "on_each_pair's_order": {"agree": 3, "disagree": 0}}, "HSE06-D3(BJ) against r²SCAN+rVV10": {"on_each_member's_sign": {"agree": 3, "disagree": 0}, "on_each_pair's_order": {"agree": 3, "disagree": 0}, "mean_difference": 0.103, "mean_absolute_difference_as_percent_of_the_mean_size": 4.9, "mean_absolute_difference_in_changes_between_members_as_percent_of_their_mean_size": 4.5}, "rev-vdW-DF2 against r²SCAN+rVV10": {"on_each_member's_sign": {"agree": 3, "disagree": 0}, "on_each_pair's_order": {"agree": 3, "disagree": 0}, "mean_difference": 0.273, "mean_absolute_difference_as_percent_of_the_mean_size": 13.1, "mean_absolute_difference_in_changes_between_members_as_percent_of_their_mean_size": 4.5}, "RPBE against r²SCAN+rVV10": {"on_each_member's_sign": {"agree": 3, "disagree": 0}, "on_each_pair's_order": {"agree": 3, "disagree": 0}, "mean_difference": 0.677, "mean_absolute_difference_as_percent_of_the_mean_size": 32.4, "mean_absolute_difference_in_changes_between_members_as_percent_of_their_mean_size": 9.0}}}]}